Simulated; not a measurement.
{"material": "Sr(111) on Hf-ended HfB₂(0001) (aluminium diboride structure)", "family": "metal films on borides", "design": {"metal": "Sr(111)", "substrate": "HfB2(0001):Hf"}, "interface": "Sr(111) on Hf-ended HfB₂(0001) (aluminium diboride structure)", "metal_structure": "fcc", "model": "A clean film on a clean face, at 0 K. It is strained to a common cell with at least six of its atoms to a layer, and never to a smaller one or a multiple of that, even where the two lattices match, so it usually meets the face at many different sites. The work of adhesion is the work to part them, or twice the metal's surface energy if that is less. The contact angle follows from it by the Young–Dupré equation.", "method": "r²SCAN+rVV10 with PAW at 450 eV, in the DFT code. The learned potential PET-MAD searched for the face's reconstruction and the film's placing, and DFT relaxed the lowest that it found, with the ceramic's lower half held and the film's outer layers rigid. There is no dipole correction. The metal's surface energy is for the film's own strain, by r²SCAN+rVV10, with its own PAW datasets and a smooth cutoff centred on 300 eV. The crystal was strained in the plane as the film is, and its planes' spacing was relaxed. A slab of eight such planes, with one cell in the plane and so no room to reconstruct, was relaxed, and counted from that crystal. With no strain that method gives 0.43 J/m², against 0.43 at 450 eV in the DFT code. Each material's crystal, the ceramic's surface energy and an insulator's band edges were calculated once beforehand, and aren't among this design's timed runs. The crystals and edges are from the DFT code, and a surface energy whose method isn't given above is from the DFT code.", "check_against_measurements": {"summary": "The work of adhesion was compared with published wetting, mostly read at second hand (Samsonov 1973, Passerone 2006 and 2007, and others). Nearly all is of liquid drops, whose works were divided by 0.78, the median ratio of the liquids' measured tensions to the calculated surface energies. On 18 pairs, changes were 1.21 J/m² off, against 1.36 for predicting none. All 18 were calculated to wet fully, though 13 were measured at over 90°, perhaps on oxidised faces. Each value is then twice the metal's surface energy, whatever the substrate. With one disputed pair, Cu on TiB₂, the method is no better than predicting no change. The height is unchecked. Those pairs are all on TiB₂, ZrB₂ and HfB₂, so the other borides are unchecked, as are films of Sb, Bi and compounds.", "properties": {"work of adhesion": {"bar": "missed, with an error in a change of 1.21 J/m² where at most 0.45 was allowed, and 55% of signs right where 80% were needed", "least_change_taken_as_resolved": "1.3 J/m²"}}}, "caution": "Some of these results are doubtful; see the notes after them.", "work_of_adhesion_J_per_m2": 0.97, "work_to_part_J_per_m2": 2.04, "work_to_part_before_sides_relax_J_per_m2": 2.06, "work_to_part_by_PET_MAD_J_per_m2": 2.02, "given_back_as_sides_relax_J_per_m2": {"film": 0.01, "ceramic": 0.01}, "contact_angle_degrees": 0, "metal_surface_energy_J_per_m2": 0.49, "ceramic_surface_energy_mean_of_both_faces_J_per_m2": 4.41, "first_layer_above_highest_ceramic_atom_angstrom": 3.14, "first_layer_to_nearest_ceramic_atom": {"Sr–Hf": {"least_angstrom": 3.27, "mean_angstrom": 3.39, "film_atoms": 7, "film_atoms_near_the_least": 7, "near_means_within_angstrom": 0.35}, "Sr–B": {"least_angstrom": 4.88, "mean_angstrom": 4.93, "film_atoms": 7, "film_atoms_near_the_least": 7, "near_means_within_angstrom": 0.35}}, "in_the_top_angstrom_of_a_cell_of_the_bare_face": "1 Hf", "area_angstrom2": 102.0, "film_principal_strains": [-0.0438, -0.0438], "angle_as_laid_between_film_shortest_in_plane_bond_and_face_shortest_repeat_degrees": 10.9, "k_mesh": [3, 3, 1], "structure_relaxed_by_PET_MAD": {"cell_angstrom": [[9.397, 5.425, 0.0], [-9.397, 5.425, 0.0], [0.0, 0.0, 33.387]], "elements": ["Hf", "Hf", "Hf", "Hf", "Hf", "Hf", "Hf", "Hf", "Hf", "Hf", "Hf", "Hf", "B", "B", "B", "B", "B", "B", "B", "B", "B", "B", "B", "B", "B", "B", "B", "B", "B", "B", "B", "B", "B", "B", "B", "B", "Hf", "Hf", "Hf", "Hf", "Hf", "Hf", "Hf", "Hf", "Hf", "Hf", "Hf", "Hf", "B", "B", "B", "B", "B", "B", "B", "B", "B", "B", "B", "B", "B", "B", "B", "B", "B", "B", "B", "B", "B", "B", "B", "B", "Hf", "Hf", "Hf", "Hf", "Hf", "Hf", "Hf", "Hf", "Hf", "Hf", "Hf", "Hf", "B", "B", "B", "B", "B", "B", "B", "B", "B", "B", "B", "B", "B", "B", "B", "B", "B", "B", "B", "B", "B", "B", "B", "B", "Sr", "Sr", "Sr", "Sr", "Sr", "Sr", "Sr", "Sr", "Sr", "Sr", "Sr", "Sr", "Sr", "Sr", "Sr", "Sr", "Sr", "Sr", "Sr", "Sr", "Sr", "Sr", "Sr", "Sr", "Sr", "Sr", "Sr", "Sr"], "positions_angstrom": [[-6.261, 5.43, 14.112], [-4.696, 2.716, 14.108], [-3.101, 5.398, 14.072], [-1.574, 8.1, 14.074], [-1.521, 2.727, 14.071], [0.002, 5.428, 13.965], [1.528, 8.129, 14.072], [-9.392, 5.429, 14.109], [1.58, 2.757, 14.068], [3.105, 5.458, 14.07], [-4.698, 8.143, 14.108], [6.269, 5.43, 14.114], [-6.266, 3.623, 12.368], [4.703, 6.334, 12.369], [-3.134, 3.611, 12.356], [-1.576, 6.333, 12.326], [-1.566, 0.903, 12.369], [0.005, 3.612, 12.324], [1.571, 6.341, 12.324], [-0.006, 9.052, 12.356], [-7.827, 6.332, 12.367], [3.142, 3.622, 12.354], [-4.7, 6.33, 12.368], [-3.134, 9.048, 12.37], [-4.702, 4.522, 12.369], [6.266, 7.233, 12.368], [-1.571, 4.515, 12.325], [-0.006, 7.245, 12.325], [0.006, 1.804, 12.355], [1.576, 4.524, 12.324], [3.135, 7.245, 12.355], [1.567, 9.952, 12.369], [-6.262, 7.234, 12.368], [4.701, 4.527, 12.368], [-3.142, 7.234, 12.357], [-1.569, 9.949, 12.369], [-6.265, 5.428, 10.632], [-4.699, 2.715, 10.627], [-3.14, 5.426, 10.619], [-1.572, 8.145, 10.619], [-1.568, 2.708, 10.619], [-0.001, 5.428, 10.61], [1.567, 8.148, 10.618], [-0.0, 0.002, 10.627], [1.571, 2.711, 10.618], [3.139, 5.43, 10.618], [4.698, 2.715, 10.627], [6.264, 5.428, 10.633], [-6.265, 3.617, 8.891], [4.698, 6.33, 8.891], [-3.132, 3.617, 8.891], [-1.566, 6.33, 8.891], [-1.566, 0.904, 8.891], [0.0, 3.617, 8.891], [1.566, 6.33, 8.891], [0.0, 9.042, 8.891], [1.566, 0.904, 8.891], [3.132, 3.617, 8.891], [-4.698, 6.33, 8.891], [6.265, 3.617, 8.891], [-4.698, 4.521, 8.891], [-3.132, 1.808, 8.891], [-1.566, 4.521, 8.891], [0.0, 7.234, 8.891], [0.0, 1.808, 8.891], [1.566, 4.521, 8.891], [3.132, 7.234, 8.891], [-7.831, 4.521, 8.891], [3.132, 1.808, 8.891], [4.698, 4.521, 8.891], [-3.132, 7.234, 8.891], [7.831, 4.521, 8.891], [-6.265, 5.425, 7.114], [-4.698, 2.713, 7.114], [-3.132, 5.425, 7.114], [-1.566, 8.138, 7.114], [-1.566, 2.713, 7.114], [-0.0, 5.425, 7.114], [1.566, 8.138, 7.114], [0.0, 0.0, 7.114], [1.566, 2.713, 7.114], [3.132, 5.425, 7.114], [4.698, 2.713, 7.114], [6.265, 5.425, 7.114], [-6.264, 3.617, 5.5], [4.699, 6.33, 5.5], [-3.132, 3.617, 5.5], [-1.566, 6.33, 5.5], [-1.566, 0.905, 5.5], [0.001, 3.617, 5.5], [1.567, 6.33, 5.5], [0.001, 9.043, 5.5], [1.567, 0.905, 5.5], [3.133, 3.617, 5.5], [-4.698, 6.33, 5.5], [6.265, 3.617, 5.5], [-4.699, 4.521, 5.5], [6.264, 7.233, 5.5], [-1.567, 4.521, 5.5], [-0.001, 7.233, 5.5], [-0.001, 1.808, 5.5], [1.566, 4.521, 5.5], [3.132, 7.233, 5.5], [1.566, 9.946, 5.5], [3.132, 1.808, 5.5], [4.698, 4.521, 5.5], [-3.133, 7.233, 5.5], [7.83, 4.521, 5.5], [0.009, 5.467, 17.166], [-2.728, 2.377, 17.196], [4.046, 4.647, 17.199], [-4.031, 6.282, 17.195], [2.726, 8.553, 17.196], [-8.085, 6.984, 17.196], [-1.314, 9.371, 17.196], [2.239, 6.242, 20.848], [-0.446, 3.151, 20.847], [6.268, 5.473, 20.857], [-1.781, 7.023, 20.848], [-4.473, 3.926, 20.86], [-5.816, 7.795, 20.862], [0.901, 10.121, 20.862], [4.476, 7.004, 24.385], [1.791, 3.904, 24.385], [-0.894, 0.803, 24.385], [0.448, 7.779, 24.385], [-2.236, 4.678, 24.385], [-3.579, 8.554, 24.385], [-6.264, 5.454, 24.385], [0.001, 5.454, 27.887], [-2.684, 2.353, 27.887], [4.028, 4.679, 27.887], [-4.026, 6.229, 27.887], [2.686, 8.554, 27.887], [-8.054, 7.004, 27.887], [-1.342, 9.329, 27.887]]}, "structure_relaxed_by_DFT": {"cell_angstrom": [[9.397, 5.425, 0.0], [-9.397, 5.425, 0.0], [0.0, 0.0, 33.387]], "elements": ["Hf", "Hf", "Hf", "Hf", "Hf", "Hf", "Hf", "Hf", "Hf", "Hf", "Hf", "Hf", "B", "B", "B", "B", "B", "B", "B", "B", "B", "B", "B", "B", "B", "B", "B", "B", "B", "B", "B", "B", "B", "B", "B", "B", "Hf", "Hf", "Hf", "Hf", "Hf", "Hf", "Hf", "Hf", "Hf", "Hf", "Hf", "Hf", "B", "B", "B", "B", "B", "B", "B", "B", "B", "B", "B", "B", "B", "B", "B", "B", "B", "B", "B", "B", "B", "B", "B", "B", "Hf", "Hf", "Hf", "Hf", "Hf", "Hf", "Hf", "Hf", "Hf", "Hf", "Hf", "Hf", "B", "B", "B", "B", "B", "B", "B", "B", "B", "B", "B", "B", "B", "B", "B", "B", "B", "B", "B", "B", "B", "B", "B", "B", "Sr", "Sr", "Sr", "Sr", "Sr", "Sr", "Sr", "Sr", "Sr", "Sr", "Sr", "Sr", "Sr", "Sr", "Sr", "Sr", "Sr", "Sr", "Sr", "Sr", "Sr", "Sr", "Sr", "Sr", "Sr", "Sr", "Sr", "Sr"], "positions_angstrom": [[-6.266, 5.425, 14.086], [-4.7, 2.712, 14.068], [-3.117, 5.395, 14.047], [-1.585, 8.108, 14.047], [-1.534, 2.711, 14.043], [-0.002, 5.423, 14.003], [1.531, 8.136, 14.046], [-9.397, 5.425, 14.068], [1.581, 2.741, 14.042], [3.112, 5.454, 14.044], [-4.701, 8.139, 14.069], [6.264, 5.425, 14.086], [-6.267, 3.618, 12.379], [4.7, 6.33, 12.381], [-3.134, 3.61, 12.372], [-1.571, 6.327, 12.359], [-1.567, 0.9, 12.381], [0.002, 3.614, 12.357], [1.565, 6.333, 12.358], [-0.006, 9.044, 12.373], [-7.829, 6.329, 12.379], [3.137, 3.619, 12.372], [-4.7, 6.327, 12.379], [-3.136, 9.043, 12.382], [-4.702, 4.519, 12.382], [6.265, 7.231, 12.379], [-1.568, 4.517, 12.358], [-0.004, 7.236, 12.358], [0.004, 1.804, 12.371], [1.569, 4.522, 12.357], [3.131, 7.239, 12.372], [1.566, 9.949, 12.382], [-6.263, 7.231, 12.381], [4.698, 4.523, 12.379], [-3.139, 7.23, 12.373], [-1.569, 9.945, 12.379], [-6.265, 5.425, 10.644], [-4.699, 2.712, 10.642], [-3.135, 5.423, 10.638], [-1.569, 8.139, 10.638], [-1.566, 2.71, 10.638], [-0.0, 5.425, 10.632], [1.565, 8.14, 10.638], [-0.0, -0.001, 10.641], [1.568, 2.711, 10.638], [3.134, 5.427, 10.638], [4.698, 2.712, 10.642], [6.264, 5.425, 10.644], [-6.265, 3.617, 8.891], [4.698, 6.33, 8.891], [-3.132, 3.617, 8.891], [-1.566, 6.33, 8.891], [-1.566, 0.904, 8.891], [0.0, 3.617, 8.891], [1.566, 6.33, 8.891], [0.0, 9.042, 8.891], [1.566, 0.904, 8.891], [3.132, 3.617, 8.891], [-4.698, 6.33, 8.891], [6.265, 3.617, 8.891], [-4.698, 4.521, 8.891], [-3.132, 1.808, 8.891], [-1.566, 4.521, 8.891], [0.0, 7.234, 8.891], [0.0, 1.808, 8.891], [1.566, 4.521, 8.891], [3.132, 7.234, 8.891], [-7.831, 4.521, 8.891], [3.132, 1.808, 8.891], [4.698, 4.521, 8.891], [-3.132, 7.234, 8.891], [7.831, 4.521, 8.891], [-6.265, 5.425, 7.114], [-4.698, 2.713, 7.114], [-3.132, 5.425, 7.114], [-1.566, 8.138, 7.114], [-1.566, 2.713, 7.114], [0.0, 5.425, 7.114], [1.566, 8.138, 7.114], [0.0, 0.0, 7.114], [1.566, 2.713, 7.114], [3.132, 5.425, 7.114], [4.698, 2.713, 7.114], [6.265, 5.425, 7.114], [-6.264, 3.617, 5.5], [4.699, 6.33, 5.5], [-3.132, 3.617, 5.5], [-1.566, 6.33, 5.5], [-1.566, 0.905, 5.5], [0.001, 3.617, 5.5], [1.567, 6.33, 5.5], [0.001, 9.043, 5.5], [1.567, 0.905, 5.5], [3.133, 3.617, 5.5], [-4.698, 6.33, 5.5], [6.265, 3.617, 5.5], [-4.699, 4.521, 5.5], [6.264, 7.233, 5.5], [-1.567, 4.521, 5.5], [-0.001, 7.233, 5.5], [-0.001, 1.808, 5.5], [1.566, 4.521, 5.5], [3.132, 7.233, 5.5], [1.566, 9.946, 5.5], [3.132, 1.808, 5.5], [4.698, 4.521, 5.5], [-3.133, 7.233, 5.5], [7.83, 4.521, 5.5], [0.008, 5.461, 17.273], [-2.721, 2.387, 17.216], [4.03, 4.642, 17.217], [-4.02, 6.279, 17.218], [2.721, 8.54, 17.219], [-8.092, 6.991, 17.22], [-1.305, 9.356, 17.214], [2.244, 6.239, 20.885], [-0.448, 3.138, 20.884], [6.268, 5.466, 20.868], [-1.788, 7.02, 20.884], [-4.469, 3.922, 20.875], [-5.822, 7.79, 20.876], [0.901, 10.109, 20.876], [4.476, 7.007, 24.434], [1.791, 3.907, 24.434], [-0.894, 0.807, 24.434], [0.449, 7.782, 24.434], [-2.236, 4.682, 24.434], [-3.578, 8.557, 24.434], [-6.263, 5.457, 24.434], [0.001, 5.457, 27.936], [-2.684, 2.357, 27.936], [4.028, 4.682, 27.936], [-4.026, 6.232, 27.936], [2.686, 8.557, 27.936], [-8.053, 7.007, 27.936], [-1.341, 9.332, 27.936]]}, "work_of_adhesion_is_capped": "The calculated work to part is larger than the metal's own work of cohesion, so the work of adhesion is the latter. The work to part is the interface's, and a margin of under about 0.1 J/m² doesn't settle which would break first.", "notes_on_the_results": {"warnings": ["To fit the cell, the film's area is reduced by over 5%. The metal's surface energy is that strained film's. The comparison with measurements used unstrained ones, so it doesn't test this one.", "The work to part, the contact angle and any cap on the work of adhesion are the strained film's too. A thick film or a drop would shed the strain, and its values would need a less strained cell."]}, "run_times": ["search of a film's placings with PET-MAD (136 atoms): 115 s on 16 vCPUs (Intel Xeon).", "r²SCAN+rVV10 relaxation of a slab, 5 runs (28 to 136 atoms): 56 to 555 s each on 16 vCPUs (AMD EPYC, Intel Xeon).", "r²SCAN+rVV10 relaxation of a metal's crystal and slab, 2 runs (8 atoms): 11 to 18 s each on 16 vCPUs (AMD EPYC, Intel Xeon)."]}